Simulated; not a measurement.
{"guest": "Zr", "face": "NiSi(111)", "about": "Zr in place of Si, from the face inwards. That bears on whether it gathers at the face of a growing film of NiSi, or is buried in it. The face was cut from the crystal with a = 5.16, b = 3.36, c = 5.60 Å, with Ni and Si outermost.", "method": "Plane-wave PAW DFT in VASP 6.6.1, with its usual datasets at 450 eV. rev-vdW-DF2 made the structures, from the proposals of the learned potential PET-MAD. RPBE, BEEF-vdW and r²SCAN+rVV10 are single points on those, with all lengths scaled to each one's own lattice. The face is an ideal one, in a small cell with no other defect, and energies are electronic unless they say otherwise. The slab is Ni36Si40, 10.7 Å thick with its lowest 26 atoms held, in a cell of 0.77 nm² by 24.3 Å. Its k-mesh is 2×3 shifted for structures and 4×5 shifted for energies, which are extrapolated from a Gaussian smearing of 0.2 eV, and have a dipole correction. The slab's runs have no spin, and each state was tested for a magnet from one start in rev-vdW-DF2. As the clean slab relaxed, an atom moved by 0.33 Å from the ideal cut. Against rev-vdW-DF2's, lengths are +1.0% in RPBE, +0.5% in BEEF-vdW, -0.8% in r²SCAN+rVV10. The guest is counted from solid Zr, and the atom that it replaces from solid Si, which needn't be in equilibrium with this compound.", "search": "One Si atom was replaced in each of 4 of its planes. At each site, PET-MAD relaxed 32 starts up to 1.5 Å off the site, and DFT the lowest one or two that stayed within 2.4 Å of it and left the other atoms on theirs. Any structure in which whole planes of the film had slid was set aside, even if lower, since these values are for the unfaulted film. The guest may be lower between the atoms, on top of the face, or where a neighbour has filled the site, none of which is sought here, and nor is any barrier.", "known_errors": ["Our check against measurements, mostly quoted ones, had only lone atoms in pure metals, with no halogen and only two on a lattice site. It added the interstitials' zero-point energies. For the deepest H's energy against the enthalpy of solution in the bulk, in 14 cases (H), rev-vdW-DF2 was off by a mean 0.11 eV (24% of their mean size), and by 21% in the changes between them, which met our mark. The first figure is 42% in RPBE, 52% in BEEF-vdW and 23% in r²SCAN+rVV10. For the face's state against the deepest, beside the enthalpy of segregation, in 15 cases (C, S, Si and H), rev-vdW-DF2 was off by a mean 0.29 eV (23% of their mean size), and by 56% in the changes between them, which missed our mark. The first figure is 25% in RPBE, 25% in BEEF-vdW and 30% in r²SCAN+rVV10. Those on a lattice site were off by 0.70 eV (50%) and 0.75 eV (79%), against measurements that we had marked beforehand as weak.", "In random samples, the differences between a case's states and tops moved by a mean 0.01 eV (1% of their mean size) and at most 0.10 eV, in 174 cases, with two more k-points each way in rev-vdW-DF2. Lone atoms' formation energies then moved by a mean 0.01 eV (1% of their mean size) and at most 0.14 eV, in 171 cases. The Bader charges' grid wasn't tested.", "Our DFT code, a second code with its own datasets, differed on the energies between states and tops by a mean 0.02 eV (1% of their mean size) and at most 0.14 eV, in 122 cases, and in r²SCAN+rVV10 by a mean 0.02 eV (1% of their mean size) and at most 0.15 eV, in 122 cases. It didn't repeat the formation energies.", "On lattice sites, a larger slab moved those differences in rev-vdW-DF2 by a mean 0.11 eV (13% of their mean size) and at most 0.53 eV, in 18 cases, and the formation energies by a mean 0.09 eV (5% of their mean size) and at most 0.59 eV, in 20 cases.", "Between the atoms, a larger slab moved those differences in rev-vdW-DF2 by a mean 0.08 eV (4% of their mean size) and at most 0.37 eV, in 9 cases, and the formation energies by a mean 0.05 eV (4% of their mean size) and at most 0.20 eV, in 9 cases.", "With three times the starts, on the same potential, 1 of 119 states and 1 of 15 tops were new or over 0.05 eV lower."], "sites": [{"site_under_the_outermost_atoms_Å": 0.0, "the_guest_lies": "in the site", "formation_energy_eV": {"rev-vdW-DF2": -0.17, "RPBE": -0.21, "BEEF-vdW": -0.23, "r²SCAN+rVV10": -0.35, "range": "0.18 eV, 75% of their mean size", "signs": "agree"}, "energy_over_that_at_4.9_Å_eV": {"rev-vdW-DF2": -0.8, "RPBE": -0.79, "BEEF-vdW": -0.76, "r²SCAN+rVV10": -1.02, "range": "0.26 eV, 31% of their mean size", "signs": "agree"}, "in_rev-vdW-DF2": {"move_off_the_site_Å": 0.46, "height_over_the_clean_face's_outermost_atoms_Å": 0.26, "nearest_neighbours_Å": {"Ni": [2.5, 2.6, 2.61, 2.71], "Si": [2.81, 2.89, 2.96]}, "bader_charge_e": 1.37, "largest_move_of_a_film_atom_Å": 0.38, "it_and_its_neighbours_Å": "Zr 0.00 0.00 0.26; Ni -0.30 1.25 -1.88; Ni -2.53 -0.27 -0.28; Ni 1.93 -0.12 -1.49; Ni 0.95 -2.41 -0.54; Si -1.36 -2.34 -0.49; Si -2.05 1.97 -0.24; Si 0.43 2.88 -0.30"}}, {"site_under_the_outermost_atoms_Å": 0.3, "the_guest_lies": "in the site", "formation_energy_eV": {"rev-vdW-DF2": -0.41, "RPBE": -0.46, "BEEF-vdW": -0.49, "r²SCAN+rVV10": -0.61, "range": "0.20 eV, 41% of their mean size", "signs": "agree"}, "energy_over_that_at_4.9_Å_eV": {"rev-vdW-DF2": -1.04, "RPBE": -1.04, "BEEF-vdW": -1.02, "r²SCAN+rVV10": -1.28, "range": "0.26 eV, 24% of their mean size", "signs": "agree"}, "in_rev-vdW-DF2": {"move_off_the_site_Å": 0.75, "height_over_the_clean_face's_outermost_atoms_Å": -0.02, "nearest_neighbours_Å": {"Ni": [2.48, 2.57, 2.84, 2.85], "Si": [2.74, 2.82, 3.01]}, "bader_charge_e": 1.41, "largest_move_of_a_film_atom_Å": 0.25, "it_and_its_neighbours_Å": "Zr 0.00 0.00 -0.02; Ni -1.13 -1.19 -1.87; Ni 2.13 1.42 -0.23; Si -2.73 -0.14 -0.23; Si -0.55 -2.76 0.07; Ni -0.04 2.80 -0.50; Ni -0.08 1.18 -2.61; Si 2.83 -0.84 -0.59"}}, {"site_under_the_outermost_atoms_Å": 2.5, "the_guest_lies": "in the site", "formation_energy_eV": {"rev-vdW-DF2": 0.24, "RPBE": 0.04, "BEEF-vdW": 0.0, "r²SCAN+rVV10": 0.17, "range": "0.24 eV, 213% of their mean size", "signs": "too near zero to tell"}, "energy_over_that_at_4.9_Å_eV": {"rev-vdW-DF2": -0.39, "RPBE": -0.54, "BEEF-vdW": -0.52, "r²SCAN+rVV10": -0.5, "range": "0.15 eV, 31% of their mean size", "signs": "agree"}, "in_rev-vdW-DF2": {"move_off_the_site_Å": 0.59, "height_over_the_clean_face's_outermost_atoms_Å": -1.91, "nearest_neighbours_Å": {"Ni": [2.44, 2.51, 2.64, 2.71, 2.72, 2.87], "Si": [2.76, 2.86, 2.88, 2.9]}, "bader_charge_e": 1.48, "largest_move_of_a_film_atom_Å": 0.84, "it_and_its_neighbours_Å": "Zr 0.00 0.00 -1.91; Ni -0.07 0.73 0.42; Ni -2.34 0.30 -2.76; Ni 0.97 -2.16 -3.08; Ni 1.92 1.84 -1.40; Ni 1.83 0.29 -3.90; Si -1.37 -1.94 -3.31; Si -2.25 -0.12 -0.15; Ni -0.50 1.60 -4.24; Si 2.11 -0.05 0.06; Si 1.35 -2.29 -0.76"}}, {"site_under_the_outermost_atoms_Å": 4.9, "the_guest_lies": "in the site", "formation_energy_eV": {"rev-vdW-DF2": 0.63, "RPBE": 0.58, "BEEF-vdW": 0.52, "r²SCAN+rVV10": 0.67, "range": "0.15 eV, 25% of their mean size", "signs": "agree"}, "in_rev-vdW-DF2": {"move_off_the_site_Å": 0.4, "height_over_the_clean_face's_outermost_atoms_Å": -4.62, "nearest_neighbours_Å": {"Ni": [2.48, 2.5, 2.54, 2.58, 2.62, 2.69, 3.01], "Si": [2.81, 2.87, 2.98, 3.0, 3.0]}, "bader_charge_e": 1.48, "largest_move_of_a_film_atom_Å": 0.54, "it_and_its_neighbours_Å": "Zr 0.00 0.00 -4.62; Ni -2.39 -0.12 -5.25; Ni 0.05 -0.02 -2.12; Ni 1.97 1.52 -4.11; Ni -0.45 1.29 -6.81; Ni 1.88 -0.05 -6.45; Ni 0.92 -2.39 -5.44; Si 0.86 -2.17 -3.04; Si -1.39 -2.26 -5.73; Si 0.11 2.26 -2.67; Si 0.51 2.87 -5.35; Si -2.22 -0.74 -2.74; Ni -2.10 1.49 -3.06"}}], "doubts": ["Some of these results are doubtful; see the notes after them."], "notes_on_the_results": {"doubts": ["The state at 2.5 Å has a whole plane of the film shifted sideways by 0.3 Å, so its energy may depend on the slab's size."]}, "run_times": ["rev-vdW-DF2 single points on a crystal at several volumes in VASP, 3 runs (2 to 8 atoms): 289 to 1,259 s each on 16 vCPUs (AMD EPYC, Intel Xeon).", "RPBE single points on a crystal at several volumes in VASP, 3 runs (2 to 8 atoms): 23 to 200 s each on 16 vCPUs (AMD EPYC, Intel Xeon).", "BEEF-vdW single points on a crystal at several volumes in VASP, 3 runs (2 to 8 atoms): 356 to 592 s each on 16 vCPUs (AMD EPYC, Intel Xeon).", "r²SCAN+rVV10 single points on a crystal at several volumes in VASP, 3 runs (2 to 8 atoms): 272 to 719 s each on 16 vCPUs (AMD EPYC).", "a search with the learned potential PET-MAD, 5 runs (76 atoms): 60 to 109 s each on 16 vCPUs (AMD EPYC).", "rev-vdW-DF2 relaxation of a slab in VASP, with the learned potential PET-MAD choosing the steps, 7 runs (76 atoms): 668 to 1,481 s each on 16 vCPUs (AMD EPYC, Intel Xeon).", "rev-vdW-DF2 single point on a slab in VASP, with Bader's charges by critic2, 6 runs (76 atoms): 641 to 1,185 s each on 16 vCPUs (AMD EPYC, Intel Xeon).", "RPBE, BEEF-vdW and r²SCAN+rVV10 single points on a slab in VASP, 5 runs (76 atoms): 3,050 to 5,660 s each on 16 vCPUs (AMD EPYC).", "rev-vdW-DF2 test for spin in VASP, 5 runs (76 atoms): 2,301 to 4,757 s each on 16 vCPUs (AMD EPYC, Intel Xeon)."]}